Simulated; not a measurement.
{"property": "core-level binding energies and their shifts (XPS)", "surface": "Mo(110), with half a layer of O in threefold hollows (2×1)", "species": "PH3 (phosphine), adsorbed whole. Its P is bonded to 1 Mo of the surface.", "structure_from": "r²SCAN+rVV10 in our DFT code relaxed it, after a search with a learned potential. It's the lowest structure found in which the adsorbate stays whole, and its reactions, which may lead lower, weren't searched for. In that functional it lies at -1.16 eV from the clean slab and the free adsorbate.", "series": ["Core levels after adsorption of the hydrides of Si, P, S and Cl on Mo(110), with half a layer of O in threefold hollows (2×1), changing the element", "Core levels after adsorption of the hydrides of group 15 on Mo(110), with half a layer of O in threefold hollows (2×1), changing the element", "Core levels after adsorption of PH3 on metals with adsorbed O, changing the metal, with its usual cover of O", "Core levels after adsorption of PH3 on the metals, nitrides and oxides that meet in selective deposition, changing the surface"], "slab": "The slab was cut from the bulk crystal, with 4 atomic layers. The lowest 2 are held at the bulk's places. Here its cell has 64 Mo, 8 O, P and 3 H in all, on 1.12 nm², which makes 0.89 of the added species per nm². The pattern of O is borrowed from W(110).", "definition": "A binding energy is the energy that takes one electron out of that atom's core shell, with the other electrons relaxed and the nuclei held, as in the main line of an X-ray photoelectron spectrum (XPS). It counts from the Fermi level. For a shift from a gas, the clean face's work function is added. A shift is this line less the other, so that a positive one is a higher binding energy. Its initial-state part is the change in the depth of the shell's Kohn–Sham level without a hole, and its final-state part is the rest, which is negative where the hole is better screened. Satellites, multiplets and vibrations are left out.", "method": "Plane-wave PAW DFT in VASP 6.6.1, in r²SCAN, RPBE and PBEsol, all on that one structure, with a cutoff of 450 eV, real-space projectors, Gaussian smearing of 0.15 eV, a Γ-centred 3×3 mesh, and the Coulomb kernel cut off across the vacuum. The PAW files are Mo_sv, O, P_GW and H. Each energy is the difference of two self-consistent total energies, with and without the hole (ΔSCF). The hole is spherical and has no spin, and the rest of the core is frozen. The runs have no spin. The electron goes to the Fermi level. Our own classical correction, for a charge and its mirror image with the calculated dipole, takes out the repulsion of the hole's periodic images. Charges are Bader's, from critic2, and count the hole's own. They're only a rough guide to a shift, since a hole makes its atom's basin swell, and the border between two atoms of one element moves easily. So a species' gain of Bader electrons overstates what the hole draws from the slab, most of all where its atom is bonded to the surface. A bond here is a distance within about 0.4 Å of the sum of two covalent radii.", "scale": "The calculation gives only differences, so each functional is made to match one measured line of each element, which no shift depends on: P 2p3/2 at 137.04 eV in PH3 gas (our estimate from the 136.87 eV of Perry et al., 1974, on a later calibration); Mo 3d5/2 at 227.9 eV from the Fermi level in molybdenum (as given by the X-Ray Data Booklet).", "known_errors": "Our lab check was on faces of metals, clean and with atoms or small molecules. r²SCAN missed 19 measured shifts of the substrate's own top atoms by 0.07 eV on average, or 20% of their mean size (RPBE by 0.06 eV and PBEsol by 0.06 eV), and by 0.1 at most, and had the right sign in 15 of the 15 of 0.2 eV or more. It missed 34 binding energies by 0.20 eV on average, or 0.05% (RPBE by 0.26 eV and PBEsol by 0.27 eV), and by 0.7 at most. In a change of those from one species or surface to another it missed by 0.29 eV, or 23% of the changes' mean size. That met our own marks. It had no case like this one, with such a species on this sort of substrate, so these values' errors may be larger. On the molecules by which we chose the PAW files, r²SCAN's shifts differed on average from those of all-electron PySCF, whose whole core relaxes, by 0.25 eV for P (7%; 6 molecules; 0.10 eV in the final-state part alone) and 0.17 eV for Mo (3%; 4 molecules; 0.04 eV in the final-state part alone). In tests on Al, Cu or Ru, a line moved by 0.02 eV on average and 0.07 at most with the holes twice as far apart, at the same coverage (6 holes, in PBEsol); by 0.01 eV on average and 0.02 at most with a finer k-mesh (6 holes, in PBEsol); by 0.04 eV on average and 0.14 at most with a cutoff of 600 eV and exact projectors (6 holes, in r²SCAN). At the top of a tall species the holes' distance moved one by 0.11 eV. No thicker slab of a metal was tested. No shift of a surface species from a free molecule was checked against measurements, and such a one also has the error of the face's vacuum level. The lines are for this coverage, and include the field of the species in the other cells. In three PBEsol tests outside metals, a quarter of the coverage moved a line by 0.14 to 0.37 eV, or 14 to 27% of the species' change to the vacuum level. A line also depends on its structure: bonds 0.02 Å shorter moved one molecule's Hf 4f by 0.22 eV.", "substrate": {"about": "Its own lines are of a hole in a supercell of 64 atoms of the bulk crystal, at the slab's calculated lattice. The scales' crystals have lattices of their own, so even a pure metal's line can differ a little from the one that sets its scale.", "binding_energy_eV": {"Mo 3d5/2": {"r²SCAN": 227.9, "RPBE": 227.9, "PBEsol": 227.9}}, "clean_face's_work_function_eV": {"r²SCAN": 5.09, "RPBE": 4.9, "PBEsol": 5.16}, "work_function_with_the_species_in_r²SCAN_eV": 4.5}, "lines": [{"line": "P 2p3/2", "atom": "P1", "which_is": "P in PH3, bonded to 3 H, and to Mo of the surface", "atoms_like_it_with_itself": 1, "bond_lengths_ang": {"H": [1.41, 1.41, 1.41], "surface Mo": [2.5]}, "height_over_the_clean_face's_outermost_heavy_atom_ang": 1.4, "binding_energy_eV": {"r²SCAN": 130.76, "RPBE": 130.76, "PBEsol": 130.7}, "shifts": [{"from": "free PH3's P bonded to 3 H", "eV": {"r²SCAN": -1.18, "RPBE": -1.38, "PBEsol": -1.18}, "initial-state_part_in_r²SCAN_eV": 1.98, "final-state_part_in_r²SCAN_eV": -3.16}], "in_r²SCAN": {"bader_charge_without_and_with_the_hole_e": [1.47, 0.26], "species'_gain_of_bader_electrons_with_the_hole": 0.68, "correction_for_the_hole's_images_already_included_eV": -0.03}}, {"line": "Mo 3d5/2", "atom": "Mo2", "which_is": "surface Mo bonded to O and 10 Mo, and to P of the species", "atoms_like_it_with_itself": 1, "bond_lengths_ang": {"O": [2.15], "Mo": "2.60 to 3.25", "species P": [2.5]}, "height_over_the_clean_face's_outermost_heavy_atom_ang": -1.1, "binding_energy_eV": {"r²SCAN": 227.91, "RPBE": 227.89, "PBEsol": 227.89}, "shifts": [{"from": "the substrate's own line", "eV": {"r²SCAN": 0.02, "RPBE": 0.0, "PBEsol": -0.01}, "initial-state_part_in_r²SCAN_eV": 0.14, "final-state_part_in_r²SCAN_eV": -0.12}], "in_r²SCAN": {"bader_charge_without_and_with_the_hole_e": [0.41, -0.05], "correction_for_the_hole's_images_already_included_eV": 0.0}}], "agreement_of_the_functionals": {"shifts_whose_sign_they_agree_on": 1, "shifts_whose_sign_they_disagree_on": 0, "other_shifts_within_0.1_eV_of_zero_in_one_or_more": 1, "their_mean_span": "0.11 eV, or 18% of the shifts' mean size"}, "clean_face's_top_atoms'_binding_energies_in_r²SCAN_eV": ["Mo bonded to 2 O and 10 Mo, 1.1 Å deep: 228.29", "Mo bonded to O and 10 Mo, 1.2 Å deep: 228.05", "Mo bonded to 14 Mo, 3.4 Å deep: 228.01"], "structure": {"about": "In Å, with z along the outward normal. The atoms with lines are numbered, and the rest of the species and the slab's nearest atoms follow.", "cell_ang": [[10.891, 0.0, 0.0], [-3.63, 10.268, 0.0], [0.0, 0.0, 20.0]], "atoms": ["P1 0.00 0.00 0.00", "Mo2 0.52 0.17 -2.44", "H 1.05 -0.59 0.74", "H -0.07 1.23 0.69", "H -1.11 -0.66 0.56", "O 2.11 1.10 -1.33", "O -2.57 -1.53 -1.38", "Mo -2.07 0.11 -2.52", "Mo 1.47 -2.34 -2.54", "Mo -0.25 -1.13 -4.75", "Mo -0.34 2.79 -2.58", "Mo 1.59 1.44 -4.72", "Mo 3.41 0.11 -2.50", "O 2.90 -1.52 -1.36", "Mo -1.15 1.43 -4.75", "Mo -1.14 -2.47 -2.50", "Mo 2.50 2.67 -2.52", "Mo 2.47 -1.12 -4.69", "O 1.07 3.61 -1.38", "O -3.47 1.05 -1.37"]}, "run_times": ["the ground state of a slab in VASP, in PBEsol and then RPBE and then r²SCAN (76 atoms): 2,814 s on 16 vCPUs (Intel Xeon).", "a core hole of a slab in VASP, in PBEsol and then RPBE and then r²SCAN, 2 runs (76 atoms): 2,433 to 3,614 s each on 16 vCPUs (AMD EPYC, Intel Xeon)."]}